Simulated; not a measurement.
{"formula": "ZrPdIn5", "space_group": "P4/mmm", "property": "plasma frequency and Fermi velocity", "method": {"name": "r²SCAN", "program": "The DFT code and BoltzTraP2 26.3.1", "known_error": "In our tests on 28 metals, its plasma frequencies missed the measured ones by 13% in the median and were mostly too high, most of all in the magnets Fe and FeSn, at 1.7 and 2.6 times the measured."}, "notes": ["BoltzTraP2 interpolated the bands from 2145 irreducible k-points. The sums over the Fermi surface are at 300 K, without spin–orbit coupling. The plasma frequency is Drude's, unscreened. All electrons are taken to have one mean free path λ, which isn't calculated. Correlations that make electrons heavier are left out."], "values": {"plasma_frequency_eV": 4.8, "rms_fermi_velocity_1e5_m_per_s": 7.09, "resistivity_times_mean_free_path_1e-16_ohm_m2": 16.3, "lowest_plasma_frequency_eV": 3.41, "highest_plasma_frequency_eV": 5.36, "resistivity_times_mean_free_path_along_best_axis_1e-16_ohm_m2": 13.5, "resistivity_times_mean_free_path_along_worst_axis_1e-16_ohm_m2": 27.5}, "structure": {"cell": {"a": 4.654, "c": 7.171}, "sites": [["Zr", "1a", 0, 0, 0], ["Pd", "1b", 0, 0, 0.5], ["In", "1c", 0.5, 0.5, 0], ["In", "4i", 0, 0.5, 0.2899]], "relaxed_in": "r²SCAN", "starting_structure": "a calculated one from the Alexandria database"}, "ground_state": {"method": "r²SCAN", "program": "dft", "energy_above_hull_meV_per_atom": 57, "magnetic_order": "none"}, "notes_on_the_results": {"notes": ["The plasma frequency is 5.36 eV in the ab plane and 3.41 along c, with a root mean square of 4.80. On their own k-mesh, these sums have 0.39 states per eV and atom at the Fermi level.", "The resistivity times λ is 13.5 × 10⁻¹⁶ Ω m² in the ab plane and 27.5 along c, with a harmonic mean of 16.3."]}, "run_times": {"this_property": ["r²SCAN single point with band energies, 2 runs (7 atoms, 294 k-points): 11 s (bands at 60 k-points) and 12 s (bands at 144 k-points) on 4 vCPUs (AMD EPYC).", "r²SCAN single point with band energies, 7 runs (7 atoms, 294 k-points): from 6 s (bands at 320 k-points) to 28 s (bands at 2,145 k-points) on 16 vCPUs (AMD EPYC), summing to 87 s.", "BoltzTraP2, band interpolation and Boltzmann transport, 5 runs (7 atoms, 5 bands): from 5 s (144 irreducible k-points) to 34 s (2,145 irreducible k-points) on 4 vCPUs (AMD EPYC), summing to 61 s.", "Together these used 29 vCPU-minutes."]}}